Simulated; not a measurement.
{"formula": "Na4CePu3S8", "space_group": "R-3m", "property": "a calculation that gave no result", "of": {"calculation": "a fit to the energies of spin orders", "settings": {"transition": "Curie"}}, "method": {"name": "a fit to the energies of spin orders, for the crystal as relaxed in r²SCAN", "program": "The DFT code for the ground state"}, "notes": ["The remaining notes are on the crystal's structure and ground state.", "r²SCAN leaves the 4f electron of trivalent Ce at the Fermi level, which can make an insulator a metal. A partly filled 4f shell has several states in r²SCAN, and a calculation can end in one that is up to 0.1 eV per atom above the lowest.", "A partly filled 5f shell has several states in r²SCAN, and a calculation can end in one that is up to 0.1 eV per atom above the lowest, with another gap and another ranking of the magnetic orders.", "r²SCAN puts the filled 5f levels of plutonium too high and the empty ones too low, so the real gap may be much wider than r²SCAN's.", "r²SCAN can choose the wrong magnetic order, or give one to a crystal that really has none."], "caution": "The crystal's structure or ground state is in some doubt; see the notes after the results.", "structure": {"cell": {"a": 8.219, "c": 19.771}, "sites": [["Na", "3a", 0, 0, 0], ["Na", "9e", 0.5, 0, 0], ["Ce", "3b", 0, 0, 0.5], ["Pu", "9d", 0.5, 0, 0.5], ["S", "6c", 0, 0, 0.2429], ["S", "18h", 0.1652, 0.8348, 0.089]], "relaxed_in": "r²SCAN", "starting_structure": "a calculated one from the Alexandria database"}, "ground_state": {"method": "r²SCAN", "program": "dft", "energy_above_hull_meV_per_atom": 0, "magnetic_order": "ferromagnetic", "kind_of_order_is_decided_in_this_method": false}, "notes_on_the_results": {"notes": ["The calculation in r²SCAN gave no ordering temperature. The couplings were to be fitted to the energies of collinear orders. 13 runs were made, in cells of up to 32 atoms, of which 6 are left out, for moments that changed their sizes or directions. The k-meshes have 24 to 64 points. That leaves too few to fix the couplings, so there are no values. Spins that turn over or change size with their order don't follow a Heisenberg model.", "The remaining notes are on the crystal's structure and ground state.", "The ground state's moments on plutonium are the spins alone, without the orbital moments that spin–orbit coupling brings. The real moments on plutonium, and their order, may be quite different, or they may vanish.", "The magnetic order is undecided, since the lowest states are too close to rank with confidence."]}, "run_times": {"this_calculation": ["r²SCAN single point, 2 runs (16 atoms, 4×4×4 k-mesh, spin-polarised): 3.4 to 3.9 min each on 4 vCPUs (Intel Xeon).", "r²SCAN single point, 11 runs (spin-polarised): from 75 s (32 atoms, 36 k-points) to 14 min (32 atoms, 24 k-points) on 16 vCPUs, summing to 64 min.", "Together these used 18 vCPU-hours."]}}